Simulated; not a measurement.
{"formula": "Ca2SiO4", "space_group": "I4/mmm", "property": "point defect", "of": {"defect": "P on Si's site"}, "method": {"name": "DD-RSH-CAM supercell at one k-point, with the atoms held where r²SCAN left them after a search in PBEsol, and corrected for its size", "program": "VASP 6.6.1, with our DFT code for the band gap and the permittivities, and pydefect 0.10.1 for the correction", "known_error": "Seventeen donors' levels were 0.19 eV from measured ones on average, but the six deeper than 0.1 eV were 0.4 off and the worst 1.7."}, "notes": ["Charges from +1 to −1 were calculated, in a supercell of 63 atoms whose images lie 9.5 Å apart. There, at one mean-value k-point, away from Γ, VASP relaxed eleven defect structures with PBEsol, and then, with r²SCAN, the best at each charge that the defect held. A relaxation stops, often at its first step in the second functional, once it is predicted to gain under 4 meV more in the first or 8 meV in the second, and that gain is counted. One that runs out of steps may have up to 50 meV left. The size correction (after Kumagai and Oba) uses a static permittivity of 11.7 to 16.3 by axis.", "VASP then ran DD-RSH-CAM on four of the defect's structures and on the perfect cell, with the atoms held. Those are the states that were stable in r²SCAN or might become so, and the hybrid hasn't tested any other charge. The valence-band top is the perfect cell's highest level, moved by r²SCAN's step from its k-point to the true top, and the gap of 7.9 eV is DD-RSH-CAM's by our DFT code. DD-RSH-CAM's share of exact exchange falls from 100% at short range to 29% at long range, which is the inverse of the crystal's electronic permittivity, and is half way between at 0.3 Å.", "Only the nearest neighbours are listed, so longer bonds may be left out.", "In our tests on nine oxides of Zn, Cd or main-group metals, DD-RSH-CAM's gap was always wider than the measured one, by 0.7 eV on average. So this gap may be too wide, and levels may lie nearer one edge or both than is given.", "The remaining notes are on the crystal's structure and ground state.", "The gap in r²SCAN is typically 20 to 30% too narrow, by our tests."], "caution": "Some of these results are doubtful; see the notes after them.", "values": {"host_band_gap_eV": 7.92, "stable_charges": [1, -1], "transition_levels": [{"charges": "+1/-1", "above_valence_band_eV": 6.05, "below_conduction_band_eV": 1.88}]}, "structure": {"cell": {"a": 3.567, "c": 11.637}, "sites": [["Ca", "4e", 0, 0, 0.3538], ["Si", "2a", 0, 0, 0], ["O", "4c", 0, 0.5, 0], ["O", "4e", 0, 0, 0.1553]], "relaxed_in": "r²SCAN", "starting_structure": "a calculated one from the Materials Project"}, "ground_state": {"method": "r²SCAN", "program": "our DFT code", "energy_above_hull_meV_per_atom": 153, "magnetic_order": "none"}, "notes_on_the_results": {"notes": ["As the Fermi level rises through the gap, the defect's charge goes from +1 to −1. (+1/−1) lies 6.05 eV above the valence-band top and 1.88 eV below the conduction-band bottom. It takes more than one electron at once (negative U), and there the charge 0 lies 0.71 eV higher.", "Counting from the valence-band top, the study from r²SCAN's energies, in HSE06's gap of 6.1 eV, has (+1/−1) at 4.94 eV. That puts (+1/−1) 1.19 eV below HSE06's conduction-band bottom.", "At a charge of +1, it has 6 O at 1.72 Å, where Si had 6 O at 1.79 Å. At a charge of −1, it has 3 O at 1.66 to 1.70 Å, where Si had 6 O at 1.79 Å (of which 3 O are now 2.18 to 2.45 Å away), and lies 0.4 Å off the site.", "At a charge of −1, DD-RSH-CAM leaves a force of 1.1 eV/Å, net of any in the perfect cell, on an atom, so that state might gain up to some tenths of an eV by relaxing.", "The remaining notes are on the crystal's structure and ground state.", "The crystal lies 153 meV per atom above another structure of this formula, a measured one (COD 9014595) in space group Pnma."]}, "run_times": {"this_property": ["Our DFT code, r²SCAN DFPT permittivity and Born charges with their ground state (7 atoms, 147 k-points, further k-points of its own for the field's response): 8 s on 4 vCPUs (AMD EPYC).", "Our DFT code, RPA@r²SCAN dielectric matrix at one q-point with its ground state (7 atoms, 9 k-points, 664 empty bands, 150 eV screening cutoff): 6 s on 4 vCPUs (AMD EPYC).", "Our DFT code, DD-RSH-CAM single point (7 atoms, 64 k-points): 82 s on 16 vCPUs (AMD EPYC).", "Our DFT code, DD-RSH-CAM's screened stand-in single point with band energies (7 atoms, 64 k-points, bands at 2 k-points): 1.8 min on 16 vCPUs (AMD EPYC).", "Our DFT code, r²SCAN single point (7 atoms, 147 k-points): 5 s on 4 vCPUs (AMD EPYC).", "Our DFT code, HSE06 single point with band energies (7 atoms, 64 k-points, bands at 2 k-points): 86 s on 16 vCPUs (AMD EPYC).", "Our DFT code, r²SCAN single point with band energies (7 atoms, 243 k-points, bands at 4 k-points): 5 s on 4 vCPUs (AMD EPYC).", "Our DFT code, r²SCAN DFPT Γ-point phonons, permittivity and Born charges with their ground state (7 atoms, 147 k-points, further k-points of its own for the field's response): 17 s on 4 vCPUs (AMD EPYC).", "pydefect, finite-size charge corrections, 16 runs: 2 to 4 s each on 4 vCPUs, summing to 38 s.", "Its runs, timed or not, include those on the perfect crystal, and the semilocal search for the defect's structures."]}}